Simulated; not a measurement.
{"material": "amorphous W₅₀B₂₆Ta₂₄", "nominal_atomic_percent": {"B": 26.0, "Ta": 24.0, "W": 50.0}, "how_its_cells_were_made": "The learned potential PET-MAD-S 1.6 cooled 6 melts of about 100 atoms (starting temperature 4500 K) at 120 K/ps, with its pressure corrected to DFT's, to 45% of their starting temperature, and then to 300 K in a few ps. VASP, in r²SCAN at one k-point, without spin, then relaxed each glass's atoms and volume at 0 K. So fast a quench leaves more disorder than a real glass has, and the composition may really crystallise or unmix.", "cell": "Number 2 of 6. One cell's values scatter about the glass's.", "atoms_in_the_cell": {"B": 26, "Ta": 24, "W": 50}, "structure": {"method": "A learned potential's quench, relaxed in r²SCAN by VASP.", "cubic_cell_side_angstrom": 11.229, "positions_angstrom": {"B": [[9.7, 10.87, 2.31], [11.02, 1.51, 5.15], [4.33, 3.64, 0.73], [3.23, 3.95, 4.03], [5.95, 1.05, 2.25], [4.07, 6.68, 11.15], [0.76, 5.48, 0.42], [10.49, 1.3, 2.34], [1.92, 10.38, 5.35], [9.07, 8.58, 9.85], [7.83, 1.45, 5.9], [3.47, 9.6, 4.75], [4.69, 4.2, 8.72], [11.17, 5.61, 6.54], [2.17, 0.08, 8.18], [10.3, 3.44, 8.94], [9.08, 6.96, 3.79], [2.59, 9.01, 6.18], [6.74, 9.06, 5.68], [8.27, 4.45, 0.33], [6.7, 6.16, 2.9], [10.42, 9.58, 5.09], [3.07, 2.42, 0.43], [5.3, 6.91, 3.6], [0.75, 6.25, 5.01], [5.77, 7.39, 9.96]], "Ta": [[6.96, 10.96, 7.18], [1.58, 9.68, 1.31], [8.31, 10.64, 4.38], [2.12, 4.18, 1.77], [5.75, 2.43, 7.22], [0.84, 2.99, 10.64], [4.53, 7.76, 5.66], [1.72, 7.16, 10.07], [10.77, 3.11, 6.66], [10.24, 3.61, 1.72], [1.44, 8.49, 4.23], [2.91, 6.15, 3.99], [7.11, 8.45, 3.35], [3.96, 6.57, 8.72], [8.33, 8.36, 7.53], [6.34, 5.73, 7.66], [9.9, 4.87, 4.6], [6.53, 2.91, 0.91], [4.0, 9.0, 10.89], [9.35, 10.73, 9.17], [5.4, 10.83, 4.06], [1.11, 2.73, 3.83], [5.56, 4.69, 4.61], [0.12, 6.23, 2.75]], "W": [[7.86, 3.79, 6.01], [9.29, 2.29, 10.68], [0.22, 1.22, 8.72], [5.72, 5.16, 10.62], [10.09, 8.74, 2.95], [1.53, 1.11, 6.24], [3.04, 9.16, 8.33], [3.91, 4.8, 6.66], [4.67, 5.48, 1.88], [2.45, 0.54, 10.38], [2.77, 0.09, 3.61], [4.74, 2.42, 10.11], [8.02, 6.72, 10.13], [7.51, 3.82, 9.34], [6.32, 10.29, 1.29], [8.64, 6.4, 1.64], [4.04, 0.19, 1.25], [5.61, 8.63, 7.95], [0.87, 9.76, 9.68], [3.77, 2.22, 5.3], [4.81, 11.21, 9.05], [0.49, 9.69, 6.98], [10.11, 5.16, 10.41], [9.84, 0.23, 6.39], [4.09, 8.73, 2.69], [1.66, 4.29, 5.82], [3.87, 11.0, 6.53], [4.21, 2.45, 2.65], [10.66, 7.82, 0.15], [9.24, 5.41, 7.63], [6.6, 2.06, 4.12], [8.68, 2.01, 7.94], [7.06, 0.94, 9.99], [0.97, 4.88, 8.48], [8.66, 9.35, 0.83], [7.44, 6.63, 5.35], [10.78, 0.23, 0.31], [0.15, 11.09, 3.81], [10.22, 7.48, 5.6], [2.94, 2.4, 8.14], [10.66, 7.55, 8.58], [9.31, 2.11, 4.15], [3.01, 4.67, 10.48], [2.31, 6.96, 1.41], [8.21, 1.08, 1.77], [1.78, 7.01, 6.86], [6.91, 9.41, 9.98], [1.48, 1.38, 1.63], [6.19, 7.51, 0.95], [7.75, 4.16, 2.93]]}}, "density": {"method": "The volume that VASP's r²SCAN gave after the learned potential's quench.", "known_error": "Against 31 measured amorphous metals it was 3% high on average, and its root-mean-square error in a change was 9%.", "g_per_cm3": 16.2}, "resistivity": {"method": "Calculated by the Kubo–Greenwood formula, in r²SCAN without spin, by our plane-wave PAW DFT code, at 500 eV on a shifted 3×3×3 mesh. The formula's delta function is broadened to a half-width of 0.1 eV at 1/e of its height. The conductivity is averaged over the axes. The structure is VASP's relaxed one, with no thermal motion, so the temperature enters only by the Fermi function. Spin–orbit coupling, localisation beyond the cell, and a real sample's impurities, voids and surfaces are left out.", "known_error": "It narrowly missed our bar on 93 measured amorphous metals with under 40% of Mn, Fe and Co. It was about 10% low on average, and the root-mean-square error of the logarithm was 26% (32% among films), against 53% for one constant. By a split made afterwards, the 71 that are based on transition metals give 21% against 28%, with 83% of clearly different pairs in the right order, where our bar is 85%. All ten that measure over 300 µΩ cm came out at 0.4 to 0.7 of that. Only one of the 93 held nitrogen, and none was a boride or phosphide of an early transition metal.", "at_300_k_microohm_cm": 160.0, "at_other_broadenings_microohm_cm": {"0.05 eV": 187.0, "0.2 eV": 160.0, "0.4 eV": 157.0}, "notes_on_the_results": {"cautions": ["Among the checked alloys that were calculated at 100 to 200 µΩ cm, one constant did as well as this method (22%), so a small difference from another such alloy may not be real."]}}, "density_of_states": {"method": "Our sums over the same levels, in r²SCAN without spin, by our plane-wave PAW DFT code, each broadened by exp(−x²/s²) with s = 0.15 eV, and counting both spins.", "known_error": "It wasn't checked against measurements. A measured Sommerfeld coefficient is larger than the bare one, by the electrons' coupling to vibrations and spins.", "at_the_fermi_level_per_ev_and_atom": 0.5}, "run_times": ["r²SCAN ground state and Kubo–Greenwood sums in our DFT code (100 atoms): 198 s on 16 vCPUs (AMD EPYC)."]}